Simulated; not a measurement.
{"property": "local vibrational modes of a defect", "host": "germanium", "formula": "Ge", "defect": "C on a site of Ge paired with In on a site of Ge", "symbol": "C_Ge–In_Ge", "charge": "-1", "space_group_of_the_host": "Fd-3m", "series": ["Local modes of C on a site of Ge paired with another defect, in germanium", "Local modes of C_Ge–In_Ge in germanium, by charge", "Local modes of C_Ge–In_Ge(-1) across hosts"], "method": "Every value is calculated by DFT, and not measured, in the plane-wave PAW program VASP 6.6.1, and is in the meta-GGA r²SCAN unless it's under another method's name. The cell has 64 sites, on the measured lattice (at 298 K, doi:10.1107/S0021889875010965), with a shifted 2×2×2 k-mesh, a cutoff of 500 eV and the PAW files C_GW_new, Ge_d and In_d. Its charge has a uniform background, and its forces no correction for that. Each run began with a rough one in PBEsol, from neutral atoms, whose mismatch in charge can set off a BRMIX warning there. The form and spin that it starts from were the lowest at this charge in HSE06, in a search of many sites, shapes and spins in our DFT code, on an earlier build, in which this charge is stable for some Fermi levels. That leaves out states whose carrier spreads into the host's bands. Such a search misses a lower form in about 4% of cases. r²SCAN relaxed that start, and moved the light atom (C#1) by ±0.02 Å along three axes. The other force constants began as the perfect supercell's in r²SCAN, with guessed springs for new bonds. Those that a local mode needs were then calculated, by further moves along it, until at least 95% of it lay along calculated moves. That analysis is by our own code. To compare methods, r²SCAN, the screened hybrid HSE06 and the GGAs PBEsol and RPBE were each set to relax the defect in a cell of 64 sites with one k-point, and to move it there along the highest of those modes, up to three (only the highest of a degenerate set), allowing for a small change in their shape. All keep that one lattice. Each method's own would change its values. There is no dispersion term, spin–orbit coupling, temperature or zero-point expansion of the lattice.", "lab_check": "For modes of heavier atoms, r²SCAN passed a check against 45 measured lines in semiconductors, with none in an oxide. It found no mode for one. Its harmonic values of the rest were 2.0% off on average and 9% at worst, and its changes between defects in one host were 8% off, with the right sign in 269 of the 270 that were over 3%. HSE06 was about 2% off, and PBEsol and RPBE 3 to 4% too low. Over both H and heavier atoms, 45 isotope shifts were 4.6% off. Most of the measured lines were read in abstracts, reviews and tables, and no mode in a gap of the host's bands was among them.", "known_error": "No larger cell was tried in this host. In silicon, a cell of this size with this k-mesh mostly gave wavenumbers up to 3% lower than one of 216 sites, and another structure for H beside Pt or Ag. Harder PAW files at 950 eV changed 115 defects' modes by 0.5% on average and 7% at most. Moving every atom changed three defects' by at most 0.2%. A mode near a band's edge can count as local in one cell and not in another, and one can be missed if it's weakly localised, above all in a gap, or if it lies mostly on a displaced neighbour. Under 1,000 cm⁻¹ HSE06's values, which come from its forces, are now and then rough. ", "definitions": "A local mode here lies outside the perfect crystal's phonon bands (over 1% above their top, or in a gap and 2.5% clear of them), and has at least 30% of its kinetic energy on the light atoms and their neighbours. The defect's other atoms may have modes of their own, which are given apart, and only where they were calculated and lie over 2% above the bands. The point group is that of the atoms within about 3 Å of the defect, to 0.05 Å. Modes that it makes degenerate are given as one, at their mean, since the cell's shape and its k-points can split them, and can lower the point group too. Wavenumbers are harmonic unless they're called anharmonic, and are for each element's commonest isotope. Whether a mode shows in infrared absorption or Raman scattering isn't calculated. A light atom's force constants and own wavenumbers are with every other atom held, along its three principal axes, and aren't lines of a spectrum. Its quartiles are those of the wavenumbers among which its kinetic energy along that axis is shared once all atoms move. Inside the host's bands these are rough, since they rest mostly on the perfect crystal's force constants, and are no sharp lines. A small v is a vacancy.", "structure_in_r²SCAN": {"shape": "One C lies on a 4-fold site of Ge, with 3 Ge at 2.06 Å and 1 In at 2.28 Å. One In lies 0.36 Å from a 4-fold site of Ge, with 1 C at 2.28 Å and 3 Ge at 2.60 Å. Those two atoms are 2.28 Å apart.", "point_group": "C3v", "atoms_Å": {"C#1": "0.000 0.000 0.000", "Ge#2": "-1.139 -1.139 1.286", "Ge#3": "-1.137 1.286 -1.140", "Ge#4": "1.286 -1.137 -1.140", "In#5": "1.317 1.317 1.315"}, "largest_force_left_eV/Å": 0.008}, "electrons_in_r²SCAN": {"net_spin_μB": 0, "least_gap_within_one_spin_at_the_k_point_eV": 0.7, "energies_of_other_net_spins_above_it_unrelaxed_with_64_sites_and_one_k_point_eV": {"2 μB": 0.73}}, "top_of_the_host's_phonon_bands_in_r²SCAN": "297 cm⁻¹, from the force constants of a perfect cell of 216 sites.", "local_modes": [{"r²SCAN_wavenumber_cm⁻¹": 545, "degeneracy": 2, "split_in_this_cell_into_cm⁻¹": [545, 545], "lies": "84% above the host's phonon bands", "shares_of_its_kinetic_energy": {"C#1": 0.93, "Ge#2": 0.02, "Ge#3": 0.02, "Ge#4": 0.02}, "isotopes_in_r²SCAN": [{"change": "¹³C in place of ¹²C at C#1", "wavenumber_cm⁻¹": 525, "shift_cm⁻¹": -20.0}], "by_method_with_64_sites_and_one_k_point_cm⁻¹": {"r²SCAN": 534, "HSE06": 552, "PBEsol": 527, "RPBE": 532}, "methods'_range_as_%_of_their_mean": 4.6}, {"r²SCAN_wavenumber_cm⁻¹": 512, "degeneracy": 1, "lies": "72% above the host's phonon bands", "motion": "It mainly stretches In#5–C#1.", "shares_of_its_kinetic_energy": {"C#1": 0.95, "In#5": 0.02}, "moves_for_a_longest_of_1": {"C#1": "-0.57 -0.58 -0.58"}, "changes_of_bonds_with_those_moves": {"C#1–Ge#4": -0.3, "C#1–Ge#3": -0.3, "C#1–Ge#2": -0.3, "C#1–In#5": 1.05}, "direction_of_C#1's_move": "0° from a ⟨111⟩ direction", "isotopes_in_r²SCAN": [{"change": "¹³C in place of ¹²C at C#1", "wavenumber_cm⁻¹": 492, "shift_cm⁻¹": -19.2}], "by_method_with_64_sites_and_one_k_point_cm⁻¹": {"r²SCAN": 513, "HSE06": 528, "PBEsol": 500, "RPBE": 508}, "methods'_range_as_%_of_their_mean": 5.3}], "light_atoms_in_r²SCAN": [{"atom": "C#1", "neighbours_Å": {"Ge#4": 2.061, "Ge#3": 2.061, "Ge#2": 2.061, "In#5": 2.28}, "principal_axes": [{"axis": "0.55 0.25 -0.79", "force_constant_eV/Å²": 12.3, "own_wavenumber_cm⁻¹": 528, "quartiles_cm⁻¹": [540, 540, 540]}, {"axis": "0.61 -0.78 0.17", "force_constant_eV/Å²": 12.3, "own_wavenumber_cm⁻¹": 528, "quartiles_cm⁻¹": [540, 540, 540]}, {"axis": "-0.57 -0.58 -0.58", "force_constant_eV/Å²": 11.1, "own_wavenumber_cm⁻¹": 501, "quartiles_cm⁻¹": [510, 510, 510]}]}], "bonds_by_method_with_64_sites_and_one_k_point_Å": {"mean from C#1 to Ge#4, Ge#3 and Ge#2": {"r²SCAN": 2.063, "HSE06": 2.055, "PBEsol": 2.053, "RPBE": 2.056}}, "host_crystal": {"primitive_cell_Å": ["0.0000 2.8289 -2.8289", "-2.8285 -2.8288 0.0000", "0.0000 2.8289 2.8289"], "supercell_matrices": {"64 sites": [[2, 4, 2], [2, 0, 2], [2, 0, -2]]}}, "run_times": ["r²SCAN relaxation, force constants and local modes, in VASP, in the small cell, on a 2×2×2 k-mesh (64 atoms): 5,475 s on 32 vCPUs (AMD EPYC).", "r²SCAN relaxation and displacements, in VASP, in the small cell (64 atoms): 1,079 s on 16 vCPUs (AMD EPYC).", "HSE06 relaxation and displacements, in VASP, in the small cell (64 atoms): 2,425 s on 32 vCPUs (Intel Xeon).", "PBEsol relaxation and displacements, in VASP, in the small cell (64 atoms): 829 s on 16 vCPUs (AMD EPYC).", "RPBE relaxation and displacements, in VASP, in the small cell (64 atoms): 792 s on 16 vCPUs (Intel Xeon).", "r²SCAN single point at another spin, in VASP, in the small cell (64 atoms): 242 s on 32 vCPUs (AMD EPYC)."]}